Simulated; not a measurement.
{"formula": "CaAu3In3", "space_group": "Pmmn", "property": "optical response and colour of a metal", "method": {"name": "r²SCAN", "program": "dft", "known_error": "In our tests on 21 metals, its reflectance near 633 nm missed the measured one by 4 percentage points in the median, but by 19 to 28 in copper, TiN and AuAl₂, and in an earlier test by 38 in VN."}, "notes": ["The spectrum is that of independent particles, without local fields or spin–orbit coupling. The free electrons' damping isn't calculated, but taken as 0.1 eV. The transitions between bands are smeared by 0.1 eV, and their lifetimes, which would smooth peaks and dips, are left out.", "A reflectance is a flat surface's at normal incidence, and the colour is that of its mirror reflection in daylight. They and ε are means over polarisations. The film is free-standing and has that mean ε, and the sunlight is AM1.5G. The sphere is far smaller than the wavelength, and a value for a range is a mean over photon energy. The dip is the lowest clear local minimum from 390 to 750 nm, and its place is only rough.", "r²SCAN puts the filled d bands of Au too high, so any transitions from them begin too low, in a true metal by some tenths of an eV.", "The lowest plasmon is taken as the first energy at which ε₁ rises through zero with an ε₂ under 2, or under 5 if that zero is sharp. The strongest peak of energy loss can lie far higher. Over 8 eV ε₁ often grazes zero, so the plasmon can be many eV wide, and another zero could have counted. Its energy hasn't been tested against measurement."], "values": {"unscreened_plasma_energy_of_free_electrons_eV": 4.98, "least_unscreened_plasma_energy_over_polarisations_eV": 4.5, "polarisation_of_plasmon_and_onset": "along a", "lowest_plasmon_eV": 10.22, "interband_onset_eV": null, "reflectance_percent": {"450 nm": 64, "550 nm": 59, "633 nm": 70, "650 nm": 72}, "permittivity_at_633_nm": {"ε1": -13, "ε2": 14}, "dip_in_reflectance": {"wavelength_nm": 530, "reflectance_percent": 59}, "interband_ε2": {"0.5 eV": 80, "0.75 eV": 64, "1 eV": 57, "1.25 eV": 40, "1.5 eV": 26, "2 eV": 13, "3 eV": 10, "5 eV": 3.9}, "plasmonic_quality_−ε1/ε2_at_633_nm": 0.95, "colour_CIELAB": {"L*": 83, "a*": 6, "b*": -1, "C*": 6}, "sunlight_absorbed_by_an_opaque_piece_percent": 29, "daylight_through_a_10_nm_film_percent": 28, "width_of_hyperbolic_range_eV": 0.0, "absorption_of_a_small_sphere_in_water_um2_per_um3": {"400 to 700 nm": 17, "700 to 1350 nm": 3.2}, "mean_interband_ε2_from_800_to_2500_nm": 51}, "structure": {"origin_choice": 2, "cell": {"a": 4.5, "b": 7.743, "c": 9.19}, "sites": [["Ca", "2a", 0.25, 0.25, 0.2142], ["Au", "2b", 0.25, 0.75, 0.4493], ["Au", "4e", 0.25, 0.0113, 0.9079], ["In", "2b", 0.25, 0.75, 0.1333], ["In", "4e", 0.25, 0.048, 0.616]], "relaxed_in": "r²SCAN", "starting_structure": "a calculated one, made by putting other elements into a structure from the Materials Project or the Crystallography Open Database and relaxing it with the learned potential PET-OMat"}, "ground_state": {"method": "r²SCAN", "program": "dft", "energy_above_hull_meV_per_atom": 9, "magnetic_order": "none"}, "notes_on_the_results": {"notes": ["The free electrons' plasma energy is 4.98 eV (5.6 along a, 4.8 along b and 4.5 along c). The plasmon is given for light polarised along a, where the crystal conducts best. With the transitions between bands, the lowest plasmon lies at 10.22 eV, where that polarisation's ε₁ rises through zero and ε₂, with the free electrons' part, is 1.1.", "For light polarised along a, the ε₂ of the transitions between bands is already over 1 at 0.3 eV, the lowest energy that is looked at, so no onset is given. A clear window, in which it stays under 1 just above the plasmon, is looked for only where the plasmon lies under 5 eV.", "At 633 nm, by axis, ε is −15 + 13i along a, −8.7 + 14i along b and −16 + 15i along c. Depending on the polarisation, it reflects 74% along a, 63% along b and 74% along c, a contrast of 11 points.", "The absorption of a small sphere of it in water has no strong, clear peak between 0.5 and 5 eV, but rises to 131 μm² per μm³ by 5 eV. The sphere's plasmon needs ε₁ near −3.5 and a small ε₂."]}, "run_times": {"this_property": ["r²SCAN single point with independent-particle optics (14 atoms, 200 k-points, 100-point k-mesh for the optics, 209 bands, k·p interpolation between the k-points): 3.4 min on 4 vCPUs (AMD EPYC)."]}}